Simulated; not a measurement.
{"material": "amorphous ZrO₂", "defect": "Cd in place of Zr", "method": "These results are calculated by density functional theory, in the hybrid HSE06 unless a key names another functional. The film is modelled by 6 periodic cells, with no surface, which were chosen from 12 for a low energy and a wide gap. First the learned potential PET-MAD-S 1.6 quenched them from the melt at about 70 K/ps, with springs to keep hot anions from pairing. r²SCAN then aged each by keeping whichever of over 100 local disturbances lowered it, and r²SCAN+rVV10 relaxed it to zero stress. Plain r²SCAN then relaxed its atoms once more. Each site is a random Zr atom of a cell. The film only relaxes about the defect, and isn't melted or annealed with it, so an impurity that was there during growth may be bonded otherwise. Our plane-wave PAW DFT code relaxed each charge at fixed volume and spin, first in r²SCAN (500 eV) from distorted starts and from the neighbouring charges' structures, and then in HSE06 (450 eV) from the best of those, and at some sites also from the bond that two holes make in the cell with nothing added, at Γ. Spin–orbit coupling and zero-point motion are left out. Charged cells have Kumagai and Oba's correction, and vertical levels that of Gake et al., both in our own code, with the film's dielectric constants from perturbation theory in r²SCAN, at Γ in one to three of its cells. A carrier that is trapped away from the defect gets a point charge of its own, even in a neutral cell. Where such a neutral has one pair and no spin, the defect's point charge is shifted by the dipole of the ions' moves. With a distant carrier the correction is rough, and can be off by more than the error stated below.", "known_error": "In our tests, mostly on vacancies, H and main-group guests in oxides and nitrides, a site's thermodynamic level in HSE06 moved by 0.05 eV in VASP at the same structures (root mean square), by 0.2 in a cell four times as large, and by 0.2 with 60% more starts, which moved a mean of six sites by 0.1. Most hardly moved, and a few by 1 eV or more. Those starts moved HSE06's vertical levels by 0.4 eV, and formation energies in both HSE06 and r²SCAN by 0.2, apart from two sites in Si₃N₄. Where we compared them, HSE06's gaps of such cells lay from about 1.5 eV under measured ones (SiO₂ and AlN) to about 1 over (Nb₂O₅), so whether a level near an edge is in a real film's gap isn't settled.", "check_against_measurements": "In HSE06, eleven vertical levels in amorphous oxides were 0.9 eV from measured absorption, photoemission and detrapping energies (root mean square), which misses our bar of 0.6, though an absorption also has the attraction that these leave out. The error in a change was 1.2 eV, against 2.1 for predicting none. HSE06's thermodynamic levels in two silicate glasses failed against redox potentials in melts: under 80% of pairs were in order, and changes were worse than predicting none. A melt compensates each charge and these cells don't, and the errors follow the defect's charge, by about 1 eV for each unit.", "definitions": "A level is the Fermi level at which two relaxed charges are equal in energy, whatever barrier lies between them. A vertical level keeps the atoms of its first charge, and has no attraction between electron and hole. Each method's edges are its own highest filled and lowest empty levels of the same cell with nothing added. They can be tail states, and they and the film's own traps can lie on the miscoordinated atoms that a fast quench leaves. U is the level at which a charge gains an electron less that at which it loses one. It is given only at sites where every carrier is on or beside the defect, and the spin on the Cd changes in both steps with no bond between anions made or broken, so its mean needn't be the difference of the mean levels. A carrier counts as spread if under about half of it lies in a sphere of 15 atoms' volume. So small a cell can't hold a shallow, hydrogen-like state. A state with no unpaired electron is spin-restricted. Each method has its own state of each charge, which is the lowest that it found before any correction, except that one with a spread carrier has to be 0.7 eV lower to count, and one with a carrier trapped elsewhere 0.5 eV. Charges that weren't tried can be lower, as the film itself can trap further carriers. A bond is any contact within 0.45 Å of the covalent radii's sum that no third atom bridges at over 80°. But two cations, or two anions, that have two N or O neighbours in common count as bonded only if they share a filled orbital near the gap. Formation energies have the Fermi level at the method's own valence edge, and exchange atoms with hcp Cd and ω-Zr. They leave out what the glass itself gained, where undoing the defect shows a gain. If the Cd held all the change, its formal valence would be the charge plus 4.", "charges_tried": ["0", "−1", "−2"], "sites": 6, "levels": [{"charges": "0/−1", "above_valence_edge_in_hse06_ev": null, "below_conduction_edge_in_hse06_ev": null, "above_valence_edge_by_site_in_hse06_ev": [null, null, 2.42, 1.88, null, 2.06], "above_valence_edge_where_all_carriers_are_on_or_beside_the_defect_in_hse06_ev": null, "above_valence_edge_in_r2scan_ev": null, "notes_on_hse06": ["At 3 of the 6 sites there is no value, as at charge 0 two holes may do better in the bond that they make in the cell with nothing added, which the search didn't settle.", "At 2 of the 6 sites the spin changes on the atoms beside the Cd, and hardly on the Cd itself.", "At 1 of the 6 sites a carrier lies mainly on the film's atoms beyond the defect's first neighbours at charge 0, in a trap that the film has anyway or that the defect made."]}, {"charges": "−1/−2", "above_valence_edge_in_hse06_ev": {"mean": 1.24, "standard_deviation": 0.27, "sites": 6}, "below_conduction_edge_in_hse06_ev": {"mean": 3.97, "standard_deviation": 0.23, "sites": 6}, "above_valence_edge_by_site_in_hse06_ev": [1.41, 1.31, 1.48, 0.85, 0.97, 1.43], "above_valence_edge_in_r2scan_ev": {"mean": 0.55, "standard_deviation": 0.26, "sites": 6}, "notes_on_hse06": ["At all 6 sites the spin changes on the atoms beside the Cd, and hardly on the Cd itself."]}, {"charges": "0/−2", "above_valence_edge_in_hse06_ev": null, "below_conduction_edge_in_hse06_ev": null, "above_valence_edge_by_site_in_hse06_ev": [null, null, 1.95, 1.36, null, 1.75], "above_valence_edge_where_all_carriers_are_on_or_beside_the_defect_in_hse06_ev": null, "above_valence_edge_in_r2scan_ev": null, "notes_on_hse06": ["At 3 of the 6 sites there is no value, as at charge 0 two holes may do better in the bond that they make in the cell with nothing added, which the search didn't settle.", "At 1 of the 6 sites a carrier lies mainly on the film's atoms beyond the defect's first neighbours at charge 0, in a trap that the film has anyway or that the defect made."]}], "vertical_levels": [{"from_charge": "−1", "to_charge": "0", "above_valence_edge_in_hse06_ev": {"mean": 0.08, "sites": 1}, "below_conduction_edge_in_hse06_ev": {"mean": 5.2, "sites": 1}, "above_valence_edge_by_site_in_hse06_ev": [0.08, null, null, null, null, null], "notes_on_hse06": ["At 5 of the 6 sites there is no value, as a carrier lay away from the defect, the orbital nearest the gap wasn't the defect's, the changed state wasn't found on it, a calculation failed, or a relaxed state is in doubt. Any mean leaves such sites out."]}, {"from_charge": "−1", "to_charge": "−2", "above_valence_edge_in_hse06_ev": {"mean": 2.91, "standard_deviation": 0.19, "sites": 6}, "below_conduction_edge_in_hse06_ev": {"mean": 2.3, "standard_deviation": 0.21, "sites": 6}, "above_valence_edge_by_site_in_hse06_ev": [3.0, 2.71, 3.17, 2.67, 2.93, 2.96]}, {"from_charge": "−2", "to_charge": "−1", "above_valence_edge_in_hse06_ev": {"mean": 0.22, "standard_deviation": 0.09, "sites": 5}, "below_conduction_edge_in_hse06_ev": {"mean": 4.98, "standard_deviation": 0.1, "sites": 5}, "above_valence_edge_by_site_in_hse06_ev": [0.28, 0.25, 0.3, 0.08, null, 0.21], "notes_on_hse06": ["At 1 of the 6 sites there is no value, as a carrier lay away from the defect, the orbital nearest the gap wasn't the defect's, the changed state wasn't found on it, or a calculation failed. Any mean leaves such sites out."]}], "states_in_hse06": [{"charge": "0", "sites_by_where_its_carriers_lie": null, "sites_where_it_is_the_lowest_of_the_charges_tried_somewhere_in_the_gap": 3, "sites_where_the_lowest_charge_is_unknown_as_one_has_no_energy": 3, "sites_by_unpaired_electrons": null, "sites_with_a_new_bond_between_anions": null, "bonds_of_the_added_Cd": null, "formation_energy_in_r2scan_ev": null}, {"charge": "−1", "sites_by_where_its_carriers_lie": {"on or beside the defect": 6}, "sites_where_it_is_the_lowest_of_the_charges_tried_somewhere_in_the_gap": 0, "sites_where_the_lowest_charge_is_unknown_as_one_has_no_energy": 3, "sites_by_unpaired_electrons": {"1": 6}, "sites_by_element_with_most_spin": {"O": 6}, "spin_on_the_added_Cd_where_the_state_has_unpaired_electrons": {"mean": 0.0, "standard_deviation": 0.01, "sites": 6}, "bonds_of_the_added_Cd": {"O": {"mean_number": 6.0, "mean_length_angstrom": 2.29}}, "formation_energy_in_r2scan_ev": {"mean": 10.82, "standard_deviation": 0.27, "sites": 6}}, {"charge": "−2", "sites_where_it_is_the_lowest_of_the_charges_tried_somewhere_in_the_gap": 3, "sites_where_the_lowest_charge_is_unknown_as_one_has_no_energy": 3, "sites_by_unpaired_electrons": {"0": 6}, "bonds_of_the_added_Cd": {"O": {"mean_number": 5.5, "mean_length_angstrom": 2.26}}, "formation_energy_in_r2scan_ev": {"mean": 11.37, "standard_deviation": 0.41, "sites": 6}}], "film": {"cells": 6, "atoms_in_a_cell": {"O": 72, "Zr": 36}, "atoms_of_all_its_cells_by_number_of_bonds_in_r2scan": {"O": {"2": 12, "3": 262, "4": 156, "5": 2}, "Zr": {"5": 6, "6": 79, "7": 109, "8": 21, "9": 1}}, "density_in_r2scan_rvv10_g_per_cm3": 5.51, "static_dielectric_constant_in_r2scan": 21.55, "electronic_dielectric_constant_in_r2scan": 4.72, "gap_in_hse06_ev": 5.21, "gap_in_r2scan_ev": 4.05, "cells_found_to_trap_one_hole_stably_with_nothing_added_in_hse06": "6 of 6", "level_of_that_hole_above_valence_edge_in_hse06_ev": {"mean": 0.97, "standard_deviation": 0.06, "sites": 6}, "cells_found_to_trap_one_electron_stably_with_nothing_added_in_hse06": "6 of 6", "level_of_that_electron_above_valence_edge_in_hse06_ev": {"mean": 4.61, "standard_deviation": 0.12, "sites": 6}}, "run_times": ["a batch of r²SCAN relaxations in our DFT code, 83 runs (108 atoms): 10 to 573 s each on 16 vCPUs (AMD EPYC).", "a batch of HSE06 relaxations in our DFT code, 45 runs (108 atoms): 42 to 1,077 s each on 16 vCPUs (AMD EPYC).", "a batch of HSE06 single points in our DFT code, 6 runs (108 atoms): 35 to 269 s each on 16 vCPUs (AMD EPYC).", "a further r²SCAN relaxation in our DFT code, 4 runs (108 atoms): 18 to 70 s each on 16 vCPUs (Intel Xeon).", "a further r²SCAN relaxation in our DFT code: 34 s on 8 vCPUs (Intel Xeon).", "a further HSE06 relaxation in our DFT code: 108 s on 8 vCPUs (Intel Xeon).", "a further HSE06 relaxation in our DFT code, 3 runs (108 atoms): 148 to 317 s each on 16 vCPUs (Intel Xeon)."]}